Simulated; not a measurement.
{"what": "The passage of one Ta atom through monolayer 1H-NbS₂ with one S vacancy in the upper face.", "series": ["Metals through monolayer 1H-NbS₂ with one S vacancy in the upper face (the metal changes)", "Ta through openings in monolayer 1H-NbS₂ (the opening changes)", "Ta through sheets with one chalcogen vacancy in the upper face (the sheet changes)"], "method": "Plane-wave PAW DFT in our DFT code, with a smooth cutoff about 330 eV, Gaussian smearing of 0.1 eV, a dipole correction and a search for lower electronic states at each minimum and top. Structures, and every value that names no other method, are from rev-vdW-DF2 on a shifted 2×2 k-mesh, at its own lattice constant. The values of r²SCAN+rVV10, RPBE are single points at those structures, and not their own minima or saddles. RPBE has no dispersion. In our tests r²SCAN+rVV10 made cells of this sheet magnetic with no guest, which is probably false and makes that method's values noisy. Each value under energies includes the change that rev-vdW-DF2 gave on a shifted 4×4 k-mesh. The periodic cell is neutral, with one guest, and the sheet free-standing, with no substrate, metal film or field. Energies are static, with no zero-point or thermal terms, and with collinear spin and no spin–orbit coupling.", "search": "The learned potential PET-MAD-S 1.6 proposed the structures: it dropped the atom on up to ten spots of each face (or of one, where they're alike) and put it at 16 random places in the sheet, all within 2.5 Å of the defect's middle, and relaxed 14 ways through, of which 2 had their minima relaxed in DFT. The minima and tops given here were then relaxed in rev-vdW-DF2, with every atom free and the cell fixed, the tops by a climbing elastic band. The atom was also dropped into the widest channel, and straight over the potential's best landing, in rev-vdW-DF2 itself. The path is the lowest over all those hops, which may be joined through copies by symmetry. Hops that looked far lower than the highest weren't climbed. No search was made for a path on which one of the sheet's atoms goes on in the guest's place, so a lower route may exist.", "lab_check": "The barriers are unchecked, as we found no measured one for a metal's passage through a known opening. Against related measurements, mostly on supported sheets or bulk crystals, r²SCAN+rVV10 missed two of our marks. Taking a top under the free atom's energy plus 0.3 eV as passable, it gave 4 of 5 reported outcomes (3 of them inferred with DFT's help), but not the only one that was blocked, Au at bilayer silica. For K on graphene it gave a binding 46% (0.46 eV) stronger, and a height just over 7% lower, than those on graphite, against marks of 25% and 7%. It met our marks on 6 bond lengths in graphene's holes (1.2% off on average; 4 are EXAFS fits of N-doped carbon powders) and on adatoms' sites and magnetism (5 of 6 right, but not Co's site).", "known_errors": "The search can miss a lower path or minimum. A second one, with other random starts and twice the effort, moved 5 of 58 random cases' barriers by over 0.1 eV: one down by 0.4 eV (53%), and four up by 8 to 14%. Another learned potential led DFT to a barrier over 0.1 eV lower in 2 of 27 (by 4 to 5%), and to such a deeper minimum in 1 of 28 (by 7% of its binding). Cells about twice as large moved 10 barriers by 0.05 eV on average (1.5% of their mean, but 45% of the smallest), and their binding energies by up to 7%, though the cases that depend most on the k-mesh weren't among them. In 4 cases VASP, on the same structures, differed by up to 0.02 eV in the barrier (at most 8%) and up to 0.13 eV in the binding energy (29% of that one).", "definitions": "A minimum counts if the guest has pulled none of the sheet's atoms from its place and lies within 3.3 Å of the defect's axis, or else only where no other was found. A landing is the lowest such one that an atom dropped from that side relaxed into, which can lie within the sheet, or at which the proposed paths stopped at over 2.1 Å from the middle on that side, if the way from there has the same top. A barrier is the path's top over that landing, so it leaves out the energy to get away again afterwards. The binding energy is the free atom's and the empty sheet's, less that of the deepest minimum that counts, which needn't lie on the path. A height is over the sheet's middle plane, as that lies about the atom. The solid metal is bcc Ta.", "empty_sheet": {"cell": "Nb16S31", "unstrained_lattice_constant_A": 3.332, "faces_are_alike": false, "widest_straight_channel_radius_to_the_nuclei_A": 1.91, "cell_moment_muB": {"rev-vdW-DF2": 0.0, "r²SCAN+rVV10": 0.02, "RPBE": 0.0}, "work_function_of_the_upper_face_eV": 6.08, "about": "This is the lowest form that was found from starts near the plain cut. One whose atoms have hopped to other sites could be lower.", "largest_move_as_the_opening_relaxed_A": 0.56}, "free_atom_moment_muB": {"rev-vdW-DF2": 3.0, "r²SCAN+rVV10": 3.0, "RPBE": 3.0}, "outcome": "On the way from below the atom meets a trap, out of which it has to climb about 1.8 eV in rev-vdW-DF2, more than the barrier from that side. In its deepest minimum the guest has taken the site of one Nb, which it has pushed 2.1 Å away. That minimum still counts, as that atom keeps at least half of its bonds.", "energies": {"barrier_from_above_eV": {"rev-vdW-DF2": 1.37, "r²SCAN+rVV10": 1.45, "RPBE": 1.44}, "barrier_from_below_eV": {"rev-vdW-DF2": 1.48, "r²SCAN+rVV10": 1.67, "RPBE": 1.58}, "binding_energy_eV": {"rev-vdW-DF2": 7.43, "r²SCAN+rVV10": 7.32, "RPBE": 6.54}, "top_over_the_free_atom_eV": {"rev-vdW-DF2": -5.71, "r²SCAN+rVV10": -5.47, "RPBE": -4.8}, "top_over_the_deepest_minimum_eV": {"rev-vdW-DF2": 1.72, "r²SCAN+rVV10": 1.85, "RPBE": 1.74}, "deepest_minimum_over_the_solid_metal_eV": {"rev-vdW-DF2": 0.83}, "top_over_the_solid_metal_eV": {"rev-vdW-DF2": 2.55}, "deepest_minimum_over_an_adatom_on_the_perfect_sheet_eV": {"rev-vdW-DF2": 0.49, "r²SCAN+rVV10": 0.1, "RPBE": 0.44}, "top_over_an_adatom_on_the_perfect_sheet_eV": {"rev-vdW-DF2": 2.21, "r²SCAN+rVV10": 1.96, "RPBE": 2.18}}, "agreement": {"barrier_from_above": "The 3 functionals span 0.08 eV (6% of rev-vdW-DF2's value), and agree on the sign.", "binding_energy": "The 3 functionals span 0.89 eV (12% of rev-vdW-DF2's value), and agree on the sign.", "top_over_the_free_atom": "The 3 functionals span 0.91 eV (16% of rev-vdW-DF2's value), and agree on the sign."}, "rates": {"about": "log₁₀ of the passages a second of an atom at the upper landing, by Arrhenius's law with an assumed, and not calculated, attempt frequency of 10¹³ per second. It leaves out getting away on the far side, and the atom's leaving by easier ways.", "at_100_C": {"rev-vdW-DF2": -5.5, "r²SCAN+rVV10": -6.6, "RPBE": -6.4, "spread_in_decades": 1.1}, "at_400_C": {"rev-vdW-DF2": 2.7, "r²SCAN+rVV10": 2.1, "RPBE": 2.2, "spread_in_decades": 0.6}}, "landing_from_above": {"height_A": 2.01, "nearest_neighbours_A": {"S": [2.36, 2.36], "Nb": [2.67, 2.67, 3.28]}, "guest_hirshfeld_moment_muB": 0.0, "guest_bader_charge_e": 0.77, "largest_move_of_a_sheet_atom_A": 0.77, "cell_moment_muB": {"rev-vdW-DF2": 0.0, "r²SCAN+rVV10": 1.66, "RPBE": 0.0}, "work_function_of_the_upper_face_eV": 5.61}, "landing_from_below": {"height_A": -2.24, "nearest_neighbours_A": {"S": [2.26, 2.29, 2.29], "Nb": [2.91, 2.92, 3.04]}, "guest_hirshfeld_moment_muB": 0.0, "guest_bader_charge_e": 1.27, "largest_move_of_a_sheet_atom_A": 0.39, "cell_moment_muB": {"rev-vdW-DF2": 0.0, "r²SCAN+rVV10": 2.63, "RPBE": 1.55}, "work_function_of_the_upper_face_eV": 6.03}, "deepest_minimum": {"height_A": -0.6, "nearest_neighbours_A": {"S": [2.33, 2.35, 2.38, 2.54, 2.55], "Nb": [2.77, 3.06, 3.22, 3.37, 3.54]}, "guest_hirshfeld_moment_muB": 0.0, "guest_bader_charge_e": 1.58, "sheet_bonds_opened": ["Nb–S from 2.38 to 4.81 Å", "Nb–S from 2.42 to 4.22 Å", "Nb–S from 2.50 to 4.82 Å"], "sheet_bonds_made": ["Nb–S from 5.15 to 2.84 Å", "Nb–S from 3.96 to 2.43 Å", "Nb–S from 4.30 to 2.57 Å"], "largest_move_of_a_sheet_atom_A": 2.11, "cell_moment_muB": {"rev-vdW-DF2": 0.0, "r²SCAN+rVV10": 0.69, "RPBE": 0.0}, "work_function_of_the_upper_face_eV": 5.68}, "top_of_the_path": {"height_A": 1.03, "nearest_neighbours_A": {"S": [2.38, 2.41, 2.43, 2.49], "Nb": [2.72, 2.85, 3.09, 3.36]}, "guest_hirshfeld_moment_muB": 0.0, "guest_bader_charge_e": 1.42, "sheet_bonds_opened": ["Nb–S from 2.38 to 3.34 Å", "Nb–S from 2.50 to 4.69 Å"], "sheet_bonds_made": ["Nb–S from 3.96 to 2.55 Å", "Nb–S from 4.30 to 2.70 Å"], "largest_move_of_a_sheet_atom_A": 1.66, "cell_moment_muB": {"rev-vdW-DF2": 0.0, "r²SCAN+rVV10": 0.98, "RPBE": 0.0}, "work_function_of_the_upper_face_eV": 5.6, "energy_of_bending_the_sheet_alone_eV": 3.46}, "path": {"about": "From above to below, in rev-vdW-DF2, without the finer mesh. Energies count from the landing from above, and the images' include the smearing's entropy.", "steps": [{"minimum_eV": 0.0, "height_A": 2.01, "nearest_neighbours_A": {"S": [2.36, 2.36], "Nb": [2.67, 2.67, 3.28]}}, {"hop": "climbed", "top_eV": 0.21, "images_height_A": [2.01, 1.98, 1.98, 1.98, 1.97], "images_eV": [0.01, 0.05, 0.21, 0.14, 0.09], "images_cell_moment_muB": [0, 0, 0, 0, 0]}, {"minimum_eV": 0.08, "height_A": 1.97, "nearest_neighbours_A": {"S": [2.39, 2.4, 2.41], "Nb": [2.62, 2.7, 3.28]}}, {"hop": "climbed", "top_eV": 0.64, "images_height_A": [1.97, 1.9, 1.67, 1.4, 1.36], "images_eV": [0.09, 0.22, 0.63, 0.23, 0.13], "images_cell_moment_muB": [0, 0, 0, 0, 0]}, {"minimum_eV": 0.12, "height_A": 1.36, "nearest_neighbours_A": {"S": [2.42, 2.45, 2.5, 2.52, 2.79], "Nb": [2.73, 2.77, 3.14, 3.33]}}, {"hop": "climbed", "top_eV": 1.41, "images_height_A": [1.36, 1.39, 1.37, 1.03, 0.68, 0.34, -0.04, -0.41, -0.6], "images_eV": [0.13, 0.31, 0.55, 1.42, 0.85, 1.2, 0.27, -0.12, -0.34], "images_cell_moment_muB": [0, 0, 0, 0, 0, 0, 0, 0, 0], "its_dips_relaxed": [{"minimum_eV": 0.81, "height_A": 0.65, "nearest_neighbours_A": {"S": [2.37, 2.41, 2.41, 2.52, 2.52], "Nb": [2.79, 2.91, 3.0, 3.26]}}]}, {"minimum_eV": -0.35, "height_A": -0.6, "nearest_neighbours_A": {"S": [2.33, 2.35, 2.38, 2.54, 2.55], "Nb": [2.77, 3.06, 3.22, 3.37, 3.54]}}, {"hop": "climbed", "top_eV": 0.43, "images_height_A": [-0.6, -0.59, -0.81, -0.9, -0.89], "images_eV": [-0.34, -0.12, 0.46, 0.23, 0.13], "images_cell_moment_muB": [0, 0, 0, 0, 0]}, {"minimum_eV": 0.1, "height_A": -0.89, "nearest_neighbours_A": {"S": [2.28, 2.31, 2.39, 2.42], "Nb": [2.81, 2.99, 3.19, 3.36]}}, {"hop": "climbed", "top_eV": 0.5, "images_height_A": [-0.89, -0.92, -0.83, -0.62, -0.8, -0.98], "images_eV": [0.13, 0.26, 0.52, 0.16, 0.29, 0.26], "images_cell_moment_muB": [0, 0, 0, 0, 0, 0], "its_dips_relaxed": [{"minimum_eV": 0.14, "height_A": -0.61, "nearest_neighbours_A": {"S": [2.34, 2.39, 2.39, 2.4], "Nb": [2.72, 3.05, 3.29, 3.31]}}]}, {"minimum_eV": 0.23, "height_A": -0.98, "nearest_neighbours_A": {"S": [2.31, 2.49, 2.49, 2.51, 2.64], "Nb": [2.86, 2.91, 3.05, 3.32]}}, {"hop": "climbed", "top_eV": 1.12, "images_height_A": [-0.98, -1.23, -1.5, -1.53, -1.57], "images_eV": [0.26, 0.85, 1.13, 0.3, -0.01], "images_cell_moment_muB": [0, 0, 0, 0, 0]}, {"minimum_eV": -0.01, "height_A": -1.57, "nearest_neighbours_A": {"S": [2.38, 2.46, 2.51, 2.88], "Nb": [2.66, 2.77, 3.28, 3.45]}}, {"hop": "climbed", "top_eV": 0.27, "images_height_A": [-1.57, -1.65, -1.8, -2.16, -2.24], "images_eV": [-0.01, 0.1, 0.28, 0.08, -0.09], "images_cell_moment_muB": [0, 0, 0, 0, 0]}, {"minimum_eV": -0.09, "height_A": -2.24, "nearest_neighbours_A": {"S": [2.26, 2.29, 2.29], "Nb": [2.91, 2.92, 3.04]}}], "crosses_this_far_from_the_axis_A": 1.6, "higher_paths_tops_eV": [1.66]}, "structures": {"about": "Cartesian positions in Å, from rev-vdW-DF2, of the guest and of 24 of the sheet's atoms about its way.", "cell": [[13.329, 0.0, 0.0], [-6.664, 11.543, 0.0], [0.0, 0.0, 17.0]], "empty": ["Nb -1.89 1.09 -0.05", "S 0.00 0.00 -1.00", "Nb -3.37 3.80 0.00", "S -1.65 2.89 1.57", "S -1.70 2.93 -1.62", "Nb 0.01 -2.19 -0.06", "S 1.67 -2.87 1.56", "S 1.69 -2.93 -1.63", "Nb 1.90 1.09 -0.06", "S 3.32 -0.01 1.56", "S 3.38 0.00 -1.63", "Nb 0.00 3.83 -0.02", "S 1.65 2.88 1.57", "S 1.69 2.93 -1.63", "S 0.00 5.74 1.56", "Nb 3.33 -1.92 -0.03", "Nb 4.98 1.02 0.00", "Nb 3.37 3.80 0.00", "Nb -4.98 1.02 0.00", "S -3.33 -0.01 1.57", "S -3.38 0.00 -1.62", "Nb -3.31 -1.92 -0.02", "S -1.67 -2.87 1.57", "S -1.69 -2.93 -1.63"], "landing_from_above": ["Ta 0.00 1.20 1.93", "Nb -1.60 0.94 -0.19", "S 0.00 -0.05 -1.77", "Nb -3.34 3.86 0.03", "S -1.68 2.83 1.63", "S -1.66 2.93 -1.58", "Nb 0.00 -1.95 -0.14", "S 1.61 -2.82 1.52", "S 1.67 -2.92 -1.63", "Nb 1.60 0.94 -0.20", "S 3.14 -0.01 1.54", "S 3.40 -0.01 -1.62", "Nb 0.00 3.87 0.02", "S 1.69 2.83 1.63", "S 1.66 2.93 -1.58", "S 0.00 5.74 1.61", "Nb 3.28 -1.91 -0.04", "Nb 4.94 0.95 0.06", "Nb 3.34 3.86 0.03", "Nb -4.94 0.95 0.06", "S -3.14 -0.01 1.54", "S -3.40 -0.01 -1.62", "Nb -3.28 -1.91 -0.04", "S -1.61 -2.82 1.52", "S -1.67 -2.92 -1.63"], "landing_from_below": ["Ta -0.01 1.78 -2.30", "Nb -1.77 1.06 -0.10", "S 0.00 -0.24 -1.30", "Nb -3.39 3.88 0.02", "S -1.64 2.87 1.48", "S -1.85 3.03 -1.75", "Nb 0.00 -2.13 0.10", "S 1.71 -2.88 1.64", "S 1.66 -2.95 -1.53", "Nb 1.78 1.05 -0.10", "S 3.25 0.00 1.55", "S 3.35 0.00 -1.65", "Nb 0.00 3.90 -0.11", "S 1.63 2.87 1.48", "S 1.84 3.02 -1.75", "S 0.00 5.73 1.53", "Nb 3.30 -1.89 0.00", "Nb 4.96 0.95 0.00", "Nb 3.39 3.87 0.02", "Nb -4.96 0.95 0.00", "S -3.25 0.00 1.55", "S -3.35 0.00 -1.65", "Nb -3.30 -1.89 -0.01", "S -1.70 -2.89 1.64", "S -1.66 -2.95 -1.53"], "deepest_minimum": ["Ta -1.42 1.17 -0.51", "Nb -3.58 0.95 1.22", "S 0.16 -0.16 -1.59", "Nb -3.33 3.93 -0.22", "S -1.82 2.78 1.42", "S -1.63 3.07 -1.87", "Nb 0.00 -2.00 0.17", "S 1.70 -2.89 1.64", "S 1.64 -2.84 -1.49", "Nb 1.76 1.03 -0.06", "S 3.36 0.04 1.56", "S 3.35 0.01 -1.59", "Nb -0.01 3.85 -0.05", "S 1.62 2.83 1.56", "S 1.66 2.91 -1.62", "S -0.03 5.70 1.59", "Nb 3.36 -1.90 0.03", "Nb 5.01 1.00 -0.05", "Nb 3.31 3.81 0.01", "Nb -5.40 1.33 -0.74", "S -1.50 -0.39 1.50", "S -3.40 0.00 -1.14", "Nb -3.20 -2.04 0.29", "S -1.60 -3.18 1.78", "S -1.65 -2.89 -1.42"], "top_of_the_path": ["Ta -0.17 1.22 1.14", "Nb -2.82 1.17 0.48", "S -0.02 -0.02 -0.89", "Nb -3.30 4.04 -0.03", "S -1.61 3.08 1.76", "S -1.67 2.56 -1.23", "Nb -0.11 -2.08 0.50", "S 1.74 -2.87 1.75", "S 1.47 -2.84 -1.35", "Nb 1.97 1.27 -0.75", "S 3.14 0.10 1.26", "S 3.38 -0.22 -1.89", "Nb -0.02 4.05 -0.11", "S 1.65 2.78 1.32", "S 1.69 3.25 -1.93", "S 0.02 5.77 1.59", "Nb 3.30 -1.95 -0.03", "Nb 4.94 0.99 -0.25", "Nb 3.33 3.90 -0.11", "Nb -5.32 1.13 -0.68", "S -1.78 -0.51 1.93", "S -3.41 -0.15 -1.41", "Nb -3.29 -1.98 0.33", "S -1.73 -3.30 1.93", "S -1.66 -2.85 -1.27"]}, "run_times": ["relaxation with rev-vdW-DF2 in our DFT code (3 atoms): 11 s on 8 vCPUs (AMD EPYC).", "starting structures, relaxed by the learned potential PET-MAD-S 1.6 (47 atoms): 49 s on 4 vCPUs (AMD EPYC).", "rev-vdW-DF2 relaxations in our DFT code, with searches for lower electronic states, 36 runs (47 to 48 atoms): 53 to 433 s each on 16 vCPUs (AMD EPYC, Intel Xeon).", "a search for resting places and paths, by the learned potential PET-MAD-S 1.6 (48 atoms): 1,480 s on 8 vCPUs (AMD EPYC).", "rev-vdW-DF2 climbing elastic band in our DFT code, with a search for lower electronic states at its top, 12 runs (48 atoms): 173 to 1,361 s each on 16 vCPUs (AMD EPYC, Intel Xeon).", "single points in our DFT code, with searches for lower electronic states, by rev-vdW-DF2, r²SCAN+rVV10, RPBE, 6 runs (1 to 48 atoms): 77 to 1,206 s each on 16 vCPUs (AMD EPYC, Intel Xeon).", "single points in our DFT code, with searches for lower electronic states, by rev-vdW-DF2 (47 atoms): 101 s on 16 vCPUs (Intel Xeon).", "rev-vdW-DF2 relaxation of the solid metal in our DFT code (1 atoms): 13 s on 8 vCPUs (AMD EPYC)."]}